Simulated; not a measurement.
{"formula": "TiMn2Ir3", "space_group": "Cmmm", "property": "magnetic ground state among collinear orders", "method": {"name": "r²SCAN", "program": "dft", "known_error": "On metals of V to Ni other than oxides and halides in our tests, it told rightly whether a magnet has a net moment or is an antiferromagnet in 82 of 96, made strong magnets' net moments 14% too large on average, and gave moments to 13 of 22 that have no magnetic order. Its competing phases and elements may have used any of our builds. Put on one zero, their energies agreed within 0.13 meV per atom in nine of ten, but about one magnetic run in fifty ended in another state."}, "notes": ["The moments are spins alone, and a site's is that within a sphere whose radius is about 0.4 of its atom's shortest bond.", "A label such as Mn1 counts that element's sites, in the structure's order.", "The values with spin–orbit coupling rest on a further run, with no atom moved and the spins started along c. All the others leave it out.", "The polarisation is averaged over about 0.1 eV.", "Moments that are too large can reverse the polarisation's sign, as they do in iron.", "In our tests r²SCAN made most magnetic metals' net moments too large, a few by over half. A weak moment can be several times too large, and even a large one may not be real.", "r²SCAN's large moments on Mn made several metals' volumes over 5% too large in our tests."], "caution": "Some of these results are doubtful; see the notes after them.", "values": {"magnetic_order": "ferromagnetic", "kind_of_order_is_decided_in_this_method": true, "net_moment_μB_per_formula_unit": 9.05, "magnetisation_T": 1.22, "site_moments_μB": {"Ti": 0.05, "Mn1": 3.74, "Mn2": 3.87, "Mn3": 3.9, "Ir1": 0.44, "Ir2": 0.41}, "spin_polarisation_at_fermi_level_percent": 84, "with_spin_orbit": {"sizes_of_spin_moments_μB": {"Mn": {"from": 3.73, "to": 3.89}, "Ir": 0.41}, "net_spin_moment_μB_per_formula_unit": 9.02}, "without_it_on_the_same_k_points": {"sizes_of_spin_moments_μB": {"Mn": {"from": 3.74, "to": 3.9}, "Ir": 0.42}, "net_spin_moment_μB_per_formula_unit": 9.05}, "list_of_orders": [{"order": "parallel spins", "energy_meV_per_magnetic_atom": 0}, {"order": "spins opposed in none of the Mn1–Mn2 pairs at 3.05 Å, all of the Mn3–Mn3 pairs at 3.05 Å and none of the Mn2–Mn3 pairs at 3.08 Å", "energy_meV_per_magnetic_atom": 19.2}, {"order": "spins opposed in half of the Mn1–Mn2 pairs at 3.05 Å, none of the Mn3–Mn3 pairs at 3.05 Å and none of the Mn2–Mn3 pairs at 3.08 Å", "energy_meV_per_magnetic_atom": 22}, {"order": "spins opposed in all of the Mn1–Mn2 pairs at 3.05 Å, none of the Mn3–Mn3 pairs at 3.05 Å and all of the Mn2–Mn3 pairs at 3.08 Å", "energy_meV_per_magnetic_atom": 64}]}, "structure": {"cell": {"a": 4.343, "b": 13.018, "c": 6.096}, "sites": [["Ti", "4i", 0, 0.3361, 0], ["Mn", "2a", 0, 0, 0], ["Mn", "2d", 0, 0, 0.5], ["Mn", "4j", 0, 0.3324, 0.5], ["Ir", "4l", 0, 0.5, 0.2501], ["Ir", "8n", 0, 0.1677, 0.2452]], "relaxed_in": "r²SCAN", "starting_structure": "a calculated one from the Alexandria database"}, "ground_state": {"method": "r²SCAN", "program": "dft", "energy_above_hull_meV_per_atom": 21}, "notes_on_the_results": {"notes": ["By their coarse meshes of k-points, the list's energies can be several meV off.", "This is the lowest state found from 20 collinear starts. The list's distances and energies, per Mn, are from rougher runs with fewer k-points, on the structure relaxed from parallel spins. With the two compared states relaxed and with the full k-points, the best other state lies 11.3 meV per Mn higher. The list leaves out further states, from +41 up.", "The best other state, which lay at +19.2 meV per Mn in the rougher runs, has relaxed into a structure that differs from the ground state's by a strain of up to 1.5% and shifts of up to 0.03 Å. A start with parallel spins that is relaxed from there reaches no clearly lower form."]}}